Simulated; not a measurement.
{"formula": "C10H20N2O2", "space_group": "P-1", "property": "orbital make-up of the electronic states", "method": {"name": "r²SCAN+rVV10, with Löwdin's projections of the states", "program": "our DFT code", "known_error": "In our tests on 61 crystals, our DFT code and VASP agreed within 0.05 eV on a centre and 1 point on a share nine times in ten, but another choice of orbitals often changes a share by 10 to 60% of itself, and typically moves a centre by 0.1 eV, or by 0.3 for an early metal's d and 0.7 for a metal's p."}, "notes": ["Our DFT code projects the states on free atoms' orbitals, made orthogonal by Löwdin's method, and our own script averages over energy, so counts and shares are approximate.", "A shell's centre is the mean energy of the middle 80% of its filled states, over all its element's atoms, and its marks are the means around their 10% and 90% points. Its count includes its share of the bonds, so a formally empty shell has one too.", "Energies are from the valence-band top, and states are counted down to −12 eV. A shell may have gaps between its marks, so its centre is a mean and needn't be a level. Weight in a distant band can pull a mark far out, and the centre too.", "The shares of the highest filled and the lowest empty state are means over any states that are degenerate with them. Those within 0.3 eV can differ, since a flatter band nearby can outweigh that state.", "The rest of the states lies in shells that aren't named, such as most elements' outer s, or in no orbital, as between the atoms.", "The remaining notes are on the crystal's structure and ground state.", "In a crystal of molecules, the gap in r²SCAN+rVV10 was typically 35 to 45% narrower than by G₀W₀ in our tests."], "caution": "Some of these results are doubtful; see the notes after them.", "values": {"filled_shells": {"C 2p": {"electrons_per_atom": 2.9, "centre_eV": -4.22, "lower_mark_eV": -8.2, "upper_mark_eV": -1.9}, "H 1s": {"electrons_per_atom": 0.7, "centre_eV": -4.77, "lower_mark_eV": -10.3, "upper_mark_eV": -1.9}, "O 2p": {"electrons_per_atom": 4.7, "centre_eV": -2.62, "lower_mark_eV": -6.3, "upper_mark_eV": -0.2}, "N 2p": {"electrons_per_atom": 3.9, "centre_eV": -5.05, "lower_mark_eV": -10.1, "upper_mark_eV": -0.2}}, "shares_within_0.3_eV_of_the_valence_band_top_percent": {"O 2p": 42, "N 2p": 37, "C 2p": 14, "H 1s": 4, "the rest": 3}, "shares_within_0.3_eV_of_the_conduction_band_bottom_percent": {"C 2p": 56, "O 2p": 26, "N 2p": 9, "H 1s": 4, "the rest": 6}, "shares_of_the_highest_filled_state_percent": {"N 2p": 60, "O 2p": 20, "C 2p": 13, "H 1s": 5, "the rest": 2}, "shares_of_the_lowest_empty_state_percent": {"C 2p": 54, "O 2p": 29, "N 2p": 7, "H 1s": 4, "the rest": 6}}, "structure": {"cell": {"a": 4.637, "b": 9.429, "c": 12.887, "alpha": 79.19, "beta": 90.67, "gamma": 82.84}, "sites": [["C", "2i", 0.0387, 0.3657, 0.1668], ["C", "2i", 0.031, 0.4491, 0.3419], ["C", "2i", 0.0776, 0.8066, 0.9431], ["C", "2i", 0.1307, 0.6216, 0.7339], ["C", "2i", 0.4716, 0.8049, 0.4496], ["C", "2i", 0.4847, 0.7881, 0.2586], ["C", "2i", 0.3552, 0.1898, 0.8453], ["C", "2i", 0.3582, 0.165, 0.6509], ["C", "2i", 0.499, 0.7463, 0.0725], ["C", "2i", 0.3116, 0.0052, 0.6774], ["H", "2i", 0.0875, 0.5459, 0.5858], ["H", "2i", 0.1046, 0.4713, 0.1319], ["H", "2i", 0.0607, 0.5603, 0.3052], ["H", "2i", 0.1754, 0.7297, 0.6952], ["H", "2i", 0.2348, 0.2872, 0.1846], ["H", "2i", 0.2085, 0.9336, 0.0433], ["H", "2i", 0.2465, 0.3891, 0.3646], ["H", "2i", 0.2581, 0.8711, 0.4396], ["H", "2i", 0.2668, 0.8501, 0.246], ["H", "2i", 0.1331, 0.2453, 0.8329], ["H", "2i", 0.1445, 0.2315, 0.637], ["H", "2i", 0.3066, 0.6094, 0.9489], ["H", "2i", 0.3411, 0.5567, 0.7583], ["H", "2i", 0.4803, 0.064, 0.3014], ["H", "2i", 0.1678, 0.9825, 0.7433], ["H", "2i", 0.2149, 0.9725, 0.6092], ["H", "2i", 0.4577, 0.6728, 0.282], ["H", "2i", 0.4366, 0.6905, 0.4697], ["H", "2i", 0.3477, 0.0738, 0.8741], ["H", "2i", 0.5859, 0.8315, 0.5166], ["O", "2i", 0.1282, 0.0982, 0.0922], ["O", "2i", 0.4195, 0.3764, 0.9436], ["N", "2i", 0.1364, 0.6798, 0.9118], ["N", "2i", 0.263, 0.8342, 0.0215]], "relaxed_in": "r²SCAN+rVV10", "starting_structure": "a measured one from the Crystallography Open Database"}, "ground_state": {"method": "r²SCAN+rVV10", "program": "our DFT code", "energy_above_hull_meV_per_atom": 69, "magnetic_order": "none"}, "notes_on_the_results": {"notes": ["What a shell has below the lowest energy that is counted, as in the 2s bands of N, O and F, is left out, so its count can be short. That limit may run through a band here, so the marks and centres of H 1s and N 2p may depend on it.", "The remaining notes are on the crystal's structure and ground state.", "The crystal's relaxation moved far from the starting structure.", "Its volume ends 13% smaller and its cell's a ends 10% shorter than in the measured structure from which it began. The calculation leaves out thermal and zero-point expansion."]}, "run_times": {"this_property": ["Our DFT code, r²SCAN+rVV10 single point with density of states (68 atoms, 54 k-points, 360-point k-mesh for the density of states): 3.0 min on 16 vCPUs (Intel Xeon)."]}}